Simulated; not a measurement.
{"formula": "BaAu4Ge3", "space_group": "P4/mmm", "property": "relaxed structure and formation energy", "method": {"name": "r²SCAN", "program": "dft", "known_error": "On alloys and other crystals with few anions or none in our tests, it missed measured formation enthalpies by 0.05 eV per atom and volumes by 1.5% on average. Its competing phases and elements may have used any of our builds. Put on one zero, their energies agreed within 0.13 meV per atom in nine of ten, but about one magnetic run in fifty ended in another state."}, "notes": ["A learned potential took the relaxation's first steps, and DFT finished it. No distortion of lower symmetry was looked for, except any that an order of spins or orbitals brings, so the crystal may be unstable against one.", "The values with spin–orbit coupling rest on a further run, with no atom moved. All the others leave it out.", "The hull is built from a list of measured and predicted phases of these elements, in the same method. Most of those were relaxed by a learned potential and then loosely by DFT, which in a few left the potential's cell as it was.", "In our tests the cohesive energies of 22 transition metals missed by 0.4 eV per atom on average, and a compound carries its elements' errors in proportion.", "The states at the Fermi level are averaged over about 0.1 eV.", "A label such as Ge1 counts that element's sites, in the structure's order.", "The formation energy is relative to bcc Ba, fcc Au and diamond Ge.", "Our list of phases has no other structure of this formula, so none was compared."], "values": {"formation_energy_eV_per_atom": -0.285, "energy_above_hull_meV_per_atom": 89, "cohesive_energy_eV_per_atom": 3.71, "band_gap_eV": 0.0, "states_at_fermi_level_per_eV_per_atom": 0.41, "unenhanced_sommerfeld_coefficient_mJ_per_K2_per_mol_of_atoms": 0.97, "density_g_per_cm3": 10.96, "volume_Å3_per_atom": 21.65, "magnetic_order": "none", "formation_energy_with_spin_orbit_eV_per_atom": -0.287, "band_gap_with_spin_orbit_eV": 0.0, "states_at_fermi_level_with_spin_orbit_per_eV_per_atom": 0.41, "dimensions_of_bonding": 3, "is_polar": false, "nearest_neighbours_Å": {"Au–Ge": 2.63, "Ba–Au": 3.48}, "neighbours": {"Ba": "8 Au at 3.48 Å and 8 Ge at 3.53 Å [2 more Ge at 4.08 Å]", "Au": "4 Ge (2 at 2.63 and 2 at 2.73 Å), 5 Au (1 at 2.94 and 4 at 3.26 Å) and 2 Ba at 3.48 Å", "Ge1": "8 Au at 2.73 Å [cube]", "Ge2": "4 Au at 2.63 Å, 1 Ge at 2.69 Å and 4 Ba at 3.53 Å"}, "lowest_mixture_of_other_formulas": [{"formula": "BaAu5Ge2", "space_group": "Pnma", "share_of_atoms": 0.5, "formation_energy_eV_per_atom": -0.386, "structure_is_from": "the Materials Project"}, {"formula": "BaAu3Ge", "space_group": "P4/nmm", "share_of_atoms": 0.312, "formation_energy_eV_per_atom": -0.582, "structure_is_by_analogy": true}, {"formula": "Ge", "share_of_atoms": 0.188}], "energy_above_that_mixture_meV_per_atom": 89}, "structure": {"cell": {"a": 4.608, "c": 8.154}, "sites": [["Ba", "1a", 0, 0, 0], ["Au", "4i", 0, 0.5, 0.3196], ["Ge", "1b", 0, 0, 0.5], ["Ge", "2h", 0.5, 0.5, 0.1652]], "relaxed_in": "r²SCAN", "before_relaxation": {"source": "a calculated one from the Alexandria database", "space_group": "P4/mmm", "cell": {"a": 4.674, "c": 8.206}, "sites": [["Ba", "1a", 0, 0, 0], ["Au", "4i", 0, 0.5, 0.3189], ["Ge", "1b", 0, 0, 0.5], ["Ge", "2h", 0.5, 0.5, 0.1658]]}}, "notes_on_the_results": {"notes": ["No lower state came from starting with parallel spins."]}, "run_times": {"relaxation_and_ground_state": ["The learned potential PET-MAD, first guess at the structure, which DFT may not use (8 atoms): 23 s on 4 vCPUs (AMD EPYC).", "r²SCAN single point, 5 runs (8 atoms): from 8 s (192 k-points, light settings) to 15 s (486 k-points) on 4 vCPUs, summing to 58 s.", "r²SCAN relaxation (8 atoms, 216 k-points, 5 steps): 19 s on 4 vCPUs (Intel Xeon).", "r²SCAN single point with band energies (8 atoms, 294 k-points, bands at 126 k-points): 21 s on 4 vCPUs (AMD EPYC).", "r²SCAN single point with density of states (8 atoms, 128 k-points, 1,024-point k-mesh for the density of states): 21 s on 4 vCPUs (AMD EPYC).", "r²SCAN+SOC single point with density of states (8 atoms, 128 k-points, 1,024-point k-mesh for the density of states): 19 s on 16 vCPUs (AMD EPYC).", "Together these used 15 vCPU-minutes."]}}